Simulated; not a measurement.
{"series": "AlN with n Zn on cation sites and n Si on cation sites, in a cell of 48 formula units, as a film at -2% strain", "what_changes": "the number n", "about": "These values are gathered from the members' own records, and the series may have further members that aren't given here. A pair of members is compared in the methods that have both. The methods disagree on it if two put it in opposite orders, each by more than any stated margin, and it's otherwise too close to tell if one is within that margin. Signs are counted likewise. A percentage is null where the mean size is within the margin. Agreement between methods doesn't show that they're right.", "quantities": [{"quantity": "the wurtzite phase's gap, in eV", "methods_and_checks": ["DFT, from structures that the learned potential PET-MAD proposed. Each semilocal functional has its own relaxations, and any other method is a single point on those of r²SCAN+rVV10. A film is a bulk cell, strained from its own composition's stress-free wurtzite phase. The gap counts a defect's level. The nearest checks against measurements follow. The HSE06 gap, against AlScN, AlBN, AlYN and ZnMgO films: 12% off on 13 values (mark 10%); the changes are 39% off; 7 of 8 go the right way. This missed our marks."], "members": [{"member": "n = 0 (Al48N48)", "r²SCAN+rVV10": 5.27, "r²SCAN": 5.27, "PBEsol": 4.45, "LDA": 4.77, "HSE06": 6.02, "G₀W₀@r²SCAN": 6.83}, {"member": "n = 4 (Al40Zn4Si4N48)", "r²SCAN+rVV10": 4.0, "r²SCAN": 4.01, "PBEsol": 3.32, "LDA": 3.56, "HSE06": 4.86}, {"member": "n = 8 (Al32Zn8Si8N48)", "r²SCAN+rVV10": 3.14, "r²SCAN": 3.15, "PBEsol": 2.54, "LDA": 2.79, "HSE06": 4.02}], "agreement": {"margin": 0.03, "all methods": {"on_each_member's_sign": {"agree": 3, "disagree": 0}, "on_each_pair's_order": {"agree": 3, "disagree": 0}}, "r²SCAN against r²SCAN+rVV10": {"on_each_member's_sign": {"agree": 3, "disagree": 0}, "on_each_pair's_order": {"agree": 3, "disagree": 0}, "mean_difference": 0.00667, "mean_absolute_difference_as_percent_of_the_mean_size": 0.2, "mean_absolute_difference_in_changes_between_members_as_percent_of_their_mean_size": 0.5}, "PBEsol against r²SCAN+rVV10": {"on_each_member's_sign": {"agree": 3, "disagree": 0}, "on_each_pair's_order": {"agree": 3, "disagree": 0}, "mean_difference": -0.7, "mean_absolute_difference_as_percent_of_the_mean_size": 16.9, "mean_absolute_difference_in_changes_between_members_as_percent_of_their_mean_size": 10.3}, "LDA against r²SCAN+rVV10": {"on_each_member's_sign": {"agree": 3, "disagree": 0}, "on_each_pair's_order": {"agree": 3, "disagree": 0}, "mean_difference": -0.43, "mean_absolute_difference_as_percent_of_the_mean_size": 10.4, "mean_absolute_difference_in_changes_between_members_as_percent_of_their_mean_size": 7.0}, "HSE06 against r²SCAN+rVV10": {"on_each_member's_sign": {"agree": 3, "disagree": 0}, "on_each_pair's_order": {"agree": 3, "disagree": 0}, "mean_difference": 0.83, "mean_absolute_difference_as_percent_of_the_mean_size": 20.1, "mean_absolute_difference_in_changes_between_members_as_percent_of_their_mean_size": 6.1}}}, {"quantity": "the barrier to uniform reversal by the layered hexagonal structure, in meV per formula unit", "methods_and_checks": ["DFT, from structures that the learned potential PET-MAD proposed. Each semilocal functional has its own relaxations, and any other method is a single point on those of r²SCAN+rVV10. A film is a bulk cell, strained from its own composition's stress-free wurtzite phase. A barrier is its top over the starting state, so it leaves out the larger climb from any lower structure on the way. Barriers have no measured values. The nearest checks against measurements follow, for r²SCAN+rVV10. The steepest slope of a uniform reversal's energy against its polarisation, in stress-free cells, against alloy films' coercive fields: 4.0 times as large on 9 values (mark 50%). This missed our marks. In clamped AlScN it's 6 times. Films switch by nuclei and moving walls. That slope's relative changes, against those of coercive fields: the changes are 39% off; 12 of 14 go the right way. This met our marks."], "members": [{"member": "n = 0 (Al48N48)", "r²SCAN+rVV10": 609.6, "r²SCAN": 611.4, "PBEsol": 567.5, "LDA": 583.8, "HSE06": 603.5, "RPA@r²SCAN": 605.1}, {"member": "n = 4 (Al40Zn4Si4N48)", "r²SCAN+rVV10": 611.3, "r²SCAN": 610.5, "PBEsol": 569.4, "LDA": 586.3, "HSE06": 608.7}, {"member": "n = 8 (Al32Zn8Si8N48)", "r²SCAN+rVV10": 633.4, "r²SCAN": 626.3, "PBEsol": 599.4, "LDA": 621.0, "HSE06": 632.7}], "agreement": {"margin": 2.0, "all methods": {"on_each_member's_sign": {"agree": 3, "disagree": 0}, "on_each_pair's_order": {"agree": 2, "disagree": 0, "too_close_to_tell": 1}}, "r²SCAN against r²SCAN+rVV10": {"on_each_member's_sign": {"agree": 3, "disagree": 0}, "on_each_pair's_order": {"agree": 2, "disagree": 0, "too_close_to_tell": 1}, "mean_difference": -2.03, "mean_absolute_difference_as_percent_of_the_mean_size": 0.5, "mean_absolute_difference_in_changes_between_members_as_percent_of_their_mean_size": 37.4}, "PBEsol against r²SCAN+rVV10": {"on_each_member's_sign": {"agree": 3, "disagree": 0}, "on_each_pair's_order": {"agree": 2, "disagree": 0, "too_close_to_tell": 1}, "mean_difference": -39.3, "mean_absolute_difference_as_percent_of_the_mean_size": 6.4, "mean_absolute_difference_in_changes_between_members_as_percent_of_their_mean_size": 34.0}, "LDA against r²SCAN+rVV10": {"on_each_member's_sign": {"agree": 3, "disagree": 0}, "on_each_pair's_order": {"agree": 2, "disagree": 0, "too_close_to_tell": 1}, "mean_difference": -21.1, "mean_absolute_difference_as_percent_of_the_mean_size": 3.4, "mean_absolute_difference_in_changes_between_members_as_percent_of_their_mean_size": 56.3}, "HSE06 against r²SCAN+rVV10": {"on_each_member's_sign": {"agree": 3, "disagree": 0}, "on_each_pair's_order": {"agree": 2, "disagree": 0, "too_close_to_tell": 1}, "mean_difference": -3.13, "mean_absolute_difference_as_percent_of_the_mean_size": 0.5, "mean_absolute_difference_in_changes_between_members_as_percent_of_their_mean_size": 22.7}}}, {"quantity": "the barrier on the lowest free path found, in meV per formula unit", "methods_and_checks": ["DFT, from structures that the learned potential PET-MAD proposed. Each semilocal functional has its own relaxations, and any other method is a single point on those of r²SCAN+rVV10. A film is a bulk cell, strained from its own composition's stress-free wurtzite phase. A barrier is its top over the starting state, so it leaves out the larger climb from any lower structure on the way. On a free path the rows of atoms needn't reverse in step, so its barrier depends on the cell's size. The main method is r²SCAN+rVV10. The other methods have only the saddle that is highest in the main one. Barriers have no measured values. The nearest checks against measurements follow, for r²SCAN+rVV10. The steepest slope of a uniform reversal's energy against its polarisation, in stress-free cells, against alloy films' coercive fields: 4.0 times as large on 9 values (mark 50%). This missed our marks. In clamped AlScN it's 6 times. Films switch by nuclei and moving walls. That slope's relative changes, against those of coercive fields: the changes are 39% off; 12 of 14 go the right way. This met our marks."], "members": [{"member": "n = 0 (Al48N48)", "r²SCAN+rVV10": 106.1, "r²SCAN": 101.7, "PBEsol": 104.1, "LDA": 108.2, "HSE06": 102.7}, {"member": "n = 4 (Al40Zn4Si4N48)", "r²SCAN+rVV10": 95.1, "r²SCAN": 90.9, "PBEsol": 91.9, "LDA": 96.1, "HSE06": 90.4}, {"member": "n = 8 (Al32Zn8Si8N48)", "r²SCAN+rVV10": 97.4, "r²SCAN": 92.9, "PBEsol": 94.8, "LDA": 99.3, "HSE06": 93.9}], "agreement": {"margin": 2.0, "all methods": {"on_each_member's_sign": {"agree": 3, "disagree": 0}, "on_each_pair's_order": {"agree": 2, "disagree": 0, "too_close_to_tell": 1}}, "r²SCAN against r²SCAN+rVV10": {"on_each_member's_sign": {"agree": 3, "disagree": 0}, "on_each_pair's_order": {"agree": 2, "disagree": 0, "too_close_to_tell": 1}, "mean_difference": -4.37, "mean_absolute_difference_as_percent_of_the_mean_size": 4.4, "mean_absolute_difference_in_changes_between_members_as_percent_of_their_mean_size": 2.7}, "PBEsol against r²SCAN+rVV10": {"on_each_member's_sign": {"agree": 3, "disagree": 0}, "on_each_pair's_order": {"agree": 3, "disagree": 0}, "mean_difference": -2.6, "mean_absolute_difference_as_percent_of_the_mean_size": 2.6, "mean_absolute_difference_in_changes_between_members_as_percent_of_their_mean_size": 10.9}, "LDA against r²SCAN+rVV10": {"on_each_member's_sign": {"agree": 3, "disagree": 0}, "on_each_pair's_order": {"agree": 3, "disagree": 0}, "mean_difference": 1.67, "mean_absolute_difference_as_percent_of_the_mean_size": 1.7, "mean_absolute_difference_in_changes_between_members_as_percent_of_their_mean_size": 10.0}, "HSE06 against r²SCAN+rVV10": {"on_each_member's_sign": {"agree": 3, "disagree": 0}, "on_each_pair's_order": {"agree": 3, "disagree": 0}, "mean_difference": -3.87, "mean_absolute_difference_as_percent_of_the_mean_size": 3.9, "mean_absolute_difference_in_changes_between_members_as_percent_of_their_mean_size": 11.8}}}, {"quantity": "the polarisation that reverses by the layered hexagonal structure, in μC/cm²", "methods_and_checks": ["DFT, from structures that the learned potential PET-MAD proposed. Each semilocal functional has its own relaxations, and any other method is a single point on those of r²SCAN+rVV10. A film is a bulk cell, strained from its own composition's stress-free wurtzite phase. The nearest checks against measurements follow, for r²SCAN+rVV10. The polarisation, against the remanent one of AlScN, AlBN, AlYN, AlGdN, GaScN and ZnMgO films: 7% off on 15 values (mark 10%); the changes are 37% off; 6 of 6 go the right way. This met our marks."], "members": [{"member": "n = 0 (Al48N48)", "r²SCAN+rVV10": 144.7, "r²SCAN": 144.4, "PBEsol": 143.8, "LDA": 146.3}, {"member": "n = 4 (Al40Zn4Si4N48)", "r²SCAN+rVV10": 146.1, "r²SCAN": 145.6, "PBEsol": 145.4, "LDA": 147.9}, {"member": "n = 8 (Al32Zn8Si8N48)", "r²SCAN+rVV10": 147.4, "r²SCAN": 146.9, "PBEsol": 146.9, "LDA": 149.6}], "agreement": {"margin": 0.3, "all methods": {"on_each_member's_sign": {"agree": 3, "disagree": 0}, "on_each_pair's_order": {"agree": 3, "disagree": 0}}, "r²SCAN against r²SCAN+rVV10": {"on_each_member's_sign": {"agree": 3, "disagree": 0}, "on_each_pair's_order": {"agree": 3, "disagree": 0}, "mean_difference": -0.433, "mean_absolute_difference_as_percent_of_the_mean_size": 0.3, "mean_absolute_difference_in_changes_between_members_as_percent_of_their_mean_size": 7.4}, "PBEsol against r²SCAN+rVV10": {"on_each_member's_sign": {"agree": 3, "disagree": 0}, "on_each_pair's_order": {"agree": 3, "disagree": 0}, "mean_difference": -0.7, "mean_absolute_difference_as_percent_of_the_mean_size": 0.5, "mean_absolute_difference_in_changes_between_members_as_percent_of_their_mean_size": 14.8}, "LDA against r²SCAN+rVV10": {"on_each_member's_sign": {"agree": 3, "disagree": 0}, "on_each_pair's_order": {"agree": 3, "disagree": 0}, "mean_difference": 1.87, "mean_absolute_difference_as_percent_of_the_mean_size": 1.3, "mean_absolute_difference_in_changes_between_members_as_percent_of_their_mean_size": 22.2}}}]}